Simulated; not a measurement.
{"material": "amorphous C₈₉Si₁₁ at 3.146 g/cm³", "nominal_atomic_percent": {"C": 89.0, "Si": 11.0}, "how_its_cells_were_made": "Learned potentials (NEPs) cooled 6 melts of about 100 atoms (starting temperature 5000 to 5500 K) at 11 to 780 K/ps, at the stated density. Of several coolings of each, the amorphous one of lowest energy was annealed by the learned potential PET-MAD. The amorphous ones were 6 from NEP89. VASP, in r²SCAN+rVV10 without spin, then relaxed each glass's atoms at 0 K. Springs hindered gas molecules from forming while it was hot. The density is an input. So fast a quench leaves far more dangling bonds than a real film has, and the composition may really crystallise or unmix.", "cell": "Number 4 of 6. One cell's values scatter about the glass's.", "atoms_in_the_cell": {"C": 89, "Si": 11}, "structure": {"method": "A learned potential's quench, last relaxed in r²SCAN+rVV10 by our DFT code.", "cubic_cell_side_angstrom": 8.993, "positions_angstrom": {"C": [[7.36, 0.89, 2.76], [7.21, 5.48, 2.45], [1.12, 4.37, 6.68], [1.88, 3.14, 4.26], [1.18, 3.51, 2.91], [6.51, 0.25, 1.68], [7.64, 7.18, 5.99], [1.99, 8.32, 3.27], [3.17, 3.92, 4.44], [5.76, 5.51, 2.8], [8.95, 1.69, 6.4], [1.44, 7.84, 6.3], [8.02, 6.06, 3.55], [3.2, 0.53, 8.97], [3.07, 5.4, 8.7], [4.46, 0.33, 0.4], [2.1, 2.33, 2.4], [2.26, 4.22, 0.05], [1.69, 2.2, 8.01], [1.37, 4.94, 2.36], [1.69, 3.58, 7.83], [2.83, 5.41, 2.52], [2.24, 6.16, 7.58], [3.29, 3.07, 0.55], [7.26, 0.34, 0.17], [0.45, 6.17, 2.93], [1.59, 1.38, 1.41], [8.2, 3.65, 4.37], [5.24, 1.17, 1.37], [0.86, 6.42, 0.52], [2.68, 7.54, 7.32], [2.34, 1.74, 3.72], [8.32, 8.82, 3.14], [0.11, 0.51, 4.22], [7.81, 4.15, 1.94], [3.2, 6.3, 1.05], [2.86, 6.2, 3.87], [0.11, 1.69, 1.04], [1.1, 1.14, 7.26], [7.85, 7.8, 7.26], [1.12, 6.64, 5.42], [4.51, 4.87, 8.29], [1.57, 0.53, 4.13], [5.4, 5.78, 0.12], [5.13, 4.34, 2.94], [8.97, 5.32, 7.06], [0.72, 6.4, 8.01], [3.44, 2.93, 2.05], [0.07, 8.41, 1.76], [8.34, 1.09, 5.18], [8.93, 2.84, 0.09], [8.66, 3.33, 2.94], [1.55, 8.59, 1.87], [2.28, 8.39, 8.59], [6.8, 5.87, 0.27], [5.86, 2.91, 5.82], [4.65, 6.61, 1.03], [6.8, 2.99, 1.76], [7.92, 5.18, 4.74], [8.76, 0.32, 0.5], [6.51, 7.68, 2.24], [6.85, 7.8, 5.05], [2.48, 1.79, 0.19], [4.59, 1.97, 2.56], [8.04, 2.07, 2.17], [7.38, 7.6, 3.6], [4.64, 3.24, 8.75], [5.78, 2.98, 2.92], [8.67, 4.24, 0.65], [0.83, 8.95, 8.27], [7.66, 4.49, 7.37], [2.09, 7.44, 0.82], [5.91, 2.44, 0.6], [6.65, 1.66, 8.54], [3.14, 5.27, 5.12], [0.37, 7.82, 7.44], [7.37, 6.59, 1.46], [5.21, 6.93, 2.39], [1.48, 6.88, 3.9], [2.02, 5.5, 6.15], [8.69, 6.09, 5.75], [4.23, 7.46, 6.95], [3.67, 4.18, 2.92], [6.94, 8.27, 8.16], [7.63, 4.91, 8.74], [3.88, 1.42, 3.88], [1.07, 4.92, 0.9], [4.08, 0.1, 4.67], [8.88, 6.93, 1.56]], "Si": [[5.17, 7.87, 8.47], [7.89, 2.61, 7.6], [0.55, 3.15, 5.46], [5.34, 8.75, 5.91], [6.89, 2.2, 4.38], [5.26, 1.88, 7.29], [4.11, 2.59, 5.3], [3.8, 7.72, 3.51], [4.57, 5.69, 6.39], [2.33, 0.37, 5.78], [6.48, 4.69, 5.91]]}}, "density": {"method": "It's an input.", "g_per_cm3": 3.15}, "pressure": {"method": "The static pressure at that density, in r²SCAN+rVV10 by our DFT code.", "known_error": "It was within 1.5 GPa of VASP's in 19 films. It depends on the quench, and isn't a prediction of a deposited film's stress.", "gpa": 2.1}, "thermal_conductivity": {"method": "Calculated by the harmonic theory of Allen and Feldman, in r²SCAN+rVV10 without spin, by our plane-wave PAW DFT code. That relaxed the cell's atoms again at its volume, to 0.003 eV/Å, and found its force constants by perturbation theory, at 500 eV and the k-point (¼, ¼, ¼). They were interpolated to 4×4×4 wavevectors, with the long-ranged forces of the Born charges. A mode's diffusivity sums its couplings to the others by the heat flux, and we gave that sum's delta function a Gaussian's standard deviation of 2.8 meV, which is four spacings of the lower half of the modes. The modes have Bose–Einstein statistics, and the structure is frozen at every temperature. Anharmonicity, the long free paths of sound waves, any electrons' heat and a film's interfaces are left out.", "known_error": "It failed its check, and can read far too low. For 17 films of silicon nitride, silicon and carbon at room temperature, it gave a median 0.7 of the measured value, and 0.4 to 1.0 for eight in ten. It told them apart no better than one constant does. Hydrogenated silicon came out at a third of the measured value, and a bulk diamond-like carbon at under a tenth. Three carbon films read 0.8 to 1.5 at room temperature, and 0.4 to 0.9 at 100 K.", "cautions": ["Some of these results are doubtful; see the notes after them."], "at_300_k_w_per_m_k": 1.67, "along_x_y_and_z_at_300_k_w_per_m_k": [1.72, 1.71, 1.57], "by_temperature_w_per_m_k": {"100 K": 0.401, "150 K": 0.746, "200 K": 1.09, "250 K": 1.4, "300 K": 1.67, "400 K": 2.06, "500 K": 2.32, "600 K": 2.49}, "notes_on_the_results": {"cautions": ["In this cell, halving or doubling the Gaussian changes the value at 300 K by 12%.", "In this cell, halving or doubling the Gaussian changes the value at 100 K by 39%."]}}, "dielectric_response": {"method": "Perturbation theory in r²SCAN+rVV10 by our DFT code, on a shifted 2×2×2 mesh, with the ions' part from the harmonic modes at Γ. One soft mode can dominate that part in a cell.", "known_error": "These weren't checked against measurements, and defect levels in a quenched cell's gap can inflate them. In 16 cells the electronic constant was a median 7% above that of a method in VASP, and the static one 11%.", "electronic_dielectric_constant": 9.31, "static_dielectric_constant": 11.8, "mean_born_charges_e": {"C": -0.29, "Si": 2.33}}, "run_times": ["r²SCAN+rVV10 relaxation, perturbation theory with a field and Allen–Feldman sums in our DFT code (100 atoms): 350 s on 16 vCPUs (AMD EPYC)."]}